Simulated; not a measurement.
{"formula": "NiSeO3", "space_group": "C2/m", "property": "Bader charges", "method": {"name": "r²SCAN+U+rVV10 (U = 2.4 eV on Ni), with Bader's analysis of the density", "program": "our DFT code", "known_error": "In our tests on over 100 crystals, our DFT code's and VASP's mean charges of an element differed by 0.01 e in the median, and by about 0.3 e at most, in perchlorates, where our DFT code's match a calculation with all the electrons."}, "notes": ["A Bader charge is not an oxidation state: in a salt it's usually smaller, and in an alloy it also counts how the atoms share the space.", "Our own script averages the atoms' charges, and gives any maximum of the density on a bond between two like atoms of a non-metal or metalloid to those atoms.", "The remaining notes are on the crystal's structure and ground state.", "In our tests on oxides of divalent Mn or Ni, the gap in r²SCAN with a U was mostly too narrow, by up to 1.8 eV.", "r²SCAN+U+rVV10 can choose the wrong magnetic order, or give one to a crystal that really has none."], "caution": "The crystal's structure or ground state is in some doubt; see the notes after the results.", "structure": {"cell": {"a": 6.069, "b": 7.515, "c": 5.9, "beta": 106.21}, "sites": [["Ni", "4e", 0.25, 0.25, 0], ["Se", "4i", 0.2106, 0, 0.3448], ["O", "4i", 0.3392, 0, 0.1171], ["O", "8j", 0.0517, 0.1876, 0.2489]], "relaxed_in": "r²SCAN+U+rVV10 (U = 2.4 eV on Ni)", "starting_structure": "a calculated one from the Alexandria database"}, "values": {"mean_charges_e": {"Ni": 1.37, "Se": 2.04, "O": -1.14}, "mean_basin_volumes_Å3": {"Ni": 9.5, "Se": 15.4, "O": 13.3}}, "ground_state": {"method": "r²SCAN+U+rVV10", "program": "our DFT code", "energy_above_hull_meV_per_atom": 90, "magnetic_order": "antiferromagnetic"}, "notes_on_the_results": {"notes": ["The remaining notes are on the crystal's structure and ground state.", "The crystal lies 90 meV per atom above another structure of this formula, one from the Materials Project in space group Pnma."]}, "run_times": {"this_property": ["Our DFT code, r²SCAN+U+rVV10 single point with Bader charges (20 atoms, 144 k-points, spin-polarised): 35 s on 16 vCPUs (Intel Xeon)."]}}